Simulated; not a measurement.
{"material": "amorphous Nb₀.₉B₀.₁O₁.₇₅N₀.₄₄ on GaN", "family": "amorphous insulators on GaN and silicon carbide", "design": {"channel": "GaN", "host": "Nb", "guest": "B", "share": 0.1, "nitrogen": 0.2}, "what": "one cell of amorphous Nb₀.₉B₀.₁O₁.₇₅N₀.₄₄", "formula": "Nb29B3N14O56", "method": "Quenched from the melt with the learned potential PET-MAD, which also gave the vibrations, and relaxed with its cell in r²SCAN (our DFT code). The gap with vibrations is from one snapshot, so its difference from the gap at rest is noisy. A gap is at Γ. It passes over one filled level for every 20 anions, and up to as many empty ones that are spread over fewer than ten atoms. The optical permittivity is from r²SCAN in VASP.", "check_against_measurements": {"summary": "Barriers for holes were compared with 18 photoemission values from three groups, mostly of simple oxides on GaN. A change of insulator within one group's values was 0.63 eV off, against 1.03 eV for predicting no change, but among the metal oxides alone it was hardly better than predicting no change. Barriers for electrons failed the same check (1.6 eV off, no better than no change), and oxynitrides, the interface's own dipole and the other properties are unchecked.", "properties": {"barrier for holes": {"bar": "missed, with an error in a change of 0.63 eV, where 0.5 was allowed and predicting no change gives 1.03", "least_change_taken_as_resolved": "0.65 eV"}}, "failed": {"barrier for electrons": "an error in a change of 1.63 eV, against a bar of 0.50 and 1.60 for predicting no change"}}, "known_limit": "Against 12 measured cases on GaN and SiC, ten of this method's conduction edges were within about 0.8 eV, as often high as low. MgO's was about 3 eV too low, and that of an oxide of Al and Ti 1.5 eV too high. So a change in the barrier for electrons between insulators was no better than predicting none.", "caveats": ["By our own rule, a cell is partly crystallised if its cations' strongest Bragg peak is over half a perfect crystal's. Glassy ones have 0.15 to 0.4 of it, and some lie between.", "The hybrid's gaps of these glasses can miss those of real films by about 2 eV either way. Silica's is 9.9 eV against a measured 8.9 (Afanas'ev and Stesmans, 2000), and MgO's barriers on GaN are 2.3 eV for holes and 0.1 for electrons, against a measured 1.2 and 2.8 (Supardan and colleagues, 2019)."], "quench_ps": 14.1, "partly_crystallised": false, "gap_ev": {"r2scan": 2.628, "hse06": 3.466, "dielectric_dependent_pbe0": 4.021, "dielectric_dependent_pbe0_with_vibrations": 3.822}, "cations": {"B": {"anions_around": 2.667, "median_bond_angstrom": 1.38}, "Nb": {"anions_around": 5.517, "median_bond_angstrom": 1.976}}, "largest_force_left_ev_angstrom": 1.075, "structure_from_learned_potential": {"lattice_angstrom": [[12.061, 0.0, 0.0], [0.0, 12.061, 0.0], [0.0, 0.0, 12.061]], "sites_fractional": [["O", 0.7576, 0.0833, 0.8656], ["Nb", 0.5701, 0.9598, 0.7587], ["Nb", 0.9189, 0.4376, 0.0858], ["Nb", 0.7917, 0.8536, 0.845], ["O", 0.332, 0.5974, 0.2201], ["O", 0.9846, 0.469, 0.7291], ["O", 0.1891, 0.4851, 0.873], ["Nb", 0.8918, 0.1089, 0.4919], ["Nb", 0.5063, 0.8319, 0.1832], ["O", 0.0487, 0.879, 0.0651], ["O", 0.5964, 0.6007, 0.9502], ["N", 0.9615, 0.4322, 0.9374], ["Nb", 0.0961, 0.362, 0.8646], ["Nb", 0.1896, 0.6261, 0.9595], ["O", 0.8147, 0.9186, 0.9994], ["O", 0.0446, 0.6889, 0.4369], ["O", 0.3925, 0.183, 0.06], ["O", 0.802, 0.1635, 0.3064], ["Nb", 0.591, 0.3148, 0.9059], ["O", 0.03, 0.4508, 0.1958], ["Nb", 0.9368, 0.9776, 0.0901], ["B", 0.3413, 0.0716, 0.3783], ["O", 0.6045, 0.0779, 0.3585], ["O", 0.0603, 0.6654, 0.871], ["N", 0.1569, 0.27, 0.9706], ["O", 0.8734, 0.9359, 0.2268], ["O", 0.1523, 0.291, 0.7266], ["O", 0.2629, 0.7646, 0.4355], ["O", 0.5058, 0.7006, 0.1077], ["Nb", 0.4071, 0.0402, 0.9921], ["N", 0.8307, 0.7044, 0.8718], ["O", 0.95, 0.2485, 0.8047], ["Nb", 0.2065, 0.8672, 0.1157], ["N", 0.1943, 0.5937, 0.5931], ["O", 0.5016, 0.7517, 0.3375], ["N", 0.1448, 0.594, 0.0973], ["N", 0.1831, 0.2935, 0.2137], ["Nb", 0.1068, 0.1693, 0.2822], ["O", 0.7646, 0.3343, 0.6704], ["O", 0.3566, 0.6034, 0.9571], ["N", 0.7238, 0.397, 0.8968], ["O", 0.3585, 0.9697, 0.4257], ["Nb", 0.7365, 0.9987, 0.2928], ["O", 0.3015, 0.1023, 0.6523], ["O", 0.6352, 0.2105, 0.0158], ["O", 0.5035, 0.4156, 0.9883], ["Nb", 0.2705, 0.4964, 0.5095], ["O", 0.3948, 0.5762, 0.4546], ["O", 0.6946, 0.8626, 0.7181], ["B", 0.5738, 0.4057, 0.2273], ["O", 0.4332, 0.9167, 0.7098], ["N", 0.5236, 0.0614, 0.8837], ["Nb", 0.1141, 0.731, 0.5527], ["N", 0.3151, 0.4312, 0.1023], ["O", 0.0293, 0.091, 0.1764], ["O", 0.939, 0.0853, 0.6338], ["O", 0.3419, 0.8259, 0.2185], ["N", 0.5539, 0.2237, 0.4983], ["O", 0.8002, 0.5391, 0.7715], ["Nb", 0.7398, 0.2197, 0.1772], ["N", 0.2249, 0.0805, 0.339], ["O", 0.6114, 0.3094, 0.2425], ["O", 0.1222, 0.0444, 0.7775], ["O", 0.3092, 0.9697, 0.8836], ["O", 0.26, 0.0026, 0.09], ["Nb", 0.7382, 0.5695, 0.9282], ["Nb", 0.6726, 0.0399, 0.9796], ["Nb", 0.3687, 0.6867, 0.3434], ["Nb", 0.644, 0.2176, 0.6171], ["N", 0.5005, 0.9566, 0.0847], ["O", 0.1064, 0.9052, 0.5003], ["Nb", 0.2056, 0.9142, 0.3891], ["O", 0.7769, 0.1983, 0.5228], ["O", 0.1338, 0.8654, 0.2616], ["Nb", 0.9505, 0.6217, 0.7725], ["O", 0.3248, 0.3674, 0.5852], ["Nb", 0.2699, 0.2818, 0.0772], ["O", 0.2097, 0.8401, 0.6832], ["O", 0.0119, 0.1788, 0.4092], ["Nb", 0.9773, 0.0781, 0.8033], ["O", 0.9682, 0.0743, 0.9583], ["O", 0.6474, 0.8779, 0.2459], ["Nb", 0.269, 0.9658, 0.7348], ["N", 0.8518, 0.3006, 0.115], ["O", 0.9829, 0.7115, 0.6549], ["O", 0.9175, 0.9286, 0.7923], ["O", 0.201, 0.4824, 0.3675], ["O", 0.8017, 0.5491, 0.0718], ["O", 0.4196, 0.151, 0.3675], ["Nb", 0.8517, 0.3775, 0.7821], ["O", 0.3655, 0.2738, 0.8233], ["O", 0.5742, 0.2796, 0.7544], ["O", 0.6204, 0.069, 0.6593], ["Nb", 0.1923, 0.48, 0.2058], ["Nb", 0.2977, 0.2551, 0.6961], ["B", 0.5295, 0.1487, 0.4073], ["N", 0.7351, 0.0671, 0.1324], ["O", 0.8201, 0.9838, 0.4332], ["O", 0.2387, 0.7787, 0.9937], ["O", 0.6379, 0.8925, 0.9055], ["O", 0.5365, 0.5005, 0.21], ["Nb", 0.4469, 0.5489, 0.061]]}, "structure_after_r2scan": {"lattice_angstrom": [[11.888, -0.321, -0.203], [-0.321, 11.836, -0.029], [-0.203, -0.029, 12.008]], "sites_fractional": [["O", 0.7626, 0.1468, 0.8717], ["Nb", 0.5549, 0.9648, 0.7431], ["Nb", 0.9365, 0.4124, 0.1025], ["Nb", 0.7717, 0.8439, 0.8327], ["O", 0.2623, 0.6013, 0.278], ["O", 0.9708, 0.4448, 0.7729], ["O", 0.1712, 0.4731, 0.8737], ["Nb", 0.8845, 0.1113, 0.4678], ["Nb", 0.4949, 0.8402, 0.1855], ["O", 0.045, 0.8928, 0.0604], ["O", 0.5824, 0.5848, 0.952], ["N", 0.9447, 0.3409, 0.9649], ["Nb", 0.0948, 0.3307, 0.8608], ["Nb", 0.1749, 0.5857, 0.9935], ["O", 0.8081, 0.9284, 0.9724], ["O", 0.0821, 0.7735, 0.4631], ["O", 0.4083, 0.1818, 0.0649], ["O", 0.8133, 0.1328, 0.31], ["Nb", 0.5483, 0.2758, 0.9128], ["O", 0.047, 0.3541, 0.2259], ["Nb", 0.9367, 0.0096, 0.0685], ["B", 0.3485, 0.1274, 0.3556], ["O", 0.6044, 0.1785, 0.3114], ["O", 0.0447, 0.6412, 0.9001], ["N", 0.1756, 0.2588, 0.9685], ["O", 0.8865, 0.8989, 0.1962], ["O", 0.1882, 0.2748, 0.7393], ["O", 0.3114, 0.7972, 0.4567], ["O", 0.4824, 0.7167, 0.09], ["Nb", 0.4066, 0.041, 0.9927], ["N", 0.8057, 0.6899, 0.8604], ["O", 0.9635, 0.2276, 0.7779], ["Nb", 0.1826, 0.8704, 0.1333], ["N", 0.184, 0.5662, 0.5666], ["O", 0.5113, 0.7319, 0.3189], ["N", 0.0814, 0.5272, 0.111], ["N", 0.2407, 0.2952, 0.1892], ["Nb", 0.1086, 0.2021, 0.2769], ["O", 0.7589, 0.3128, 0.6873], ["O", 0.3396, 0.6225, 0.929], ["N", 0.6884, 0.3716, 0.9068], ["O", 0.3912, 0.0229, 0.389], ["Nb", 0.7813, 0.9702, 0.2688], ["O", 0.3406, 0.1103, 0.6702], ["O", 0.6296, 0.2011, 0.0436], ["O", 0.4723, 0.3951, 0.0006], ["Nb", 0.2822, 0.4717, 0.5045], ["O", 0.4027, 0.5716, 0.4626], ["O", 0.6692, 0.8635, 0.7038], ["B", 0.5537, 0.4437, 0.2062], ["O", 0.4221, 0.8988, 0.6877], ["N", 0.5291, 0.09, 0.8785], ["Nb", 0.117, 0.709, 0.5895], ["N", 0.2915, 0.4827, 0.0815], ["O", 0.0287, 0.1075, 0.1711], ["O", 0.9501, 0.0698, 0.6095], ["O", 0.3447, 0.8374, 0.2377], ["N", 0.5669, 0.2783, 0.4869], ["O", 0.7929, 0.5008, 0.7933], ["Nb", 0.7157, 0.2172, 0.197], ["N", 0.2292, 0.1179, 0.3346], ["O", 0.6165, 0.3633, 0.2076], ["O", 0.1296, 0.0316, 0.7562], ["O", 0.3173, 0.9704, 0.8618], ["O", 0.2679, 0.987, 0.0766], ["Nb", 0.7266, 0.5412, 0.9347], ["Nb", 0.6854, 0.0572, 0.9696], ["Nb", 0.3706, 0.6908, 0.3621], ["Nb", 0.6331, 0.2296, 0.612], ["N", 0.5076, 0.9603, 0.0775], ["O", 0.2084, 0.9761, 0.5432], ["Nb", 0.2481, 0.94, 0.4048], ["O", 0.768, 0.1799, 0.5248], ["O", 0.1434, 0.8979, 0.2829], ["Nb", 0.9359, 0.6029, 0.7924], ["O", 0.3498, 0.3742, 0.6091], ["Nb", 0.308, 0.3103, 0.0494], ["O", 0.2013, 0.8104, 0.6925], ["O", 0.0146, 0.1897, 0.405], ["Nb", 0.9839, 0.0665, 0.7646], ["O", 0.9795, 0.0683, 0.9335], ["O", 0.6406, 0.895, 0.2515], ["Nb", 0.2685, 0.9582, 0.7129], ["N", 0.8274, 0.3282, 0.1832], ["O", 0.9754, 0.6728, 0.6609], ["O", 0.8949, 0.9227, 0.7726], ["O", 0.208, 0.4029, 0.3803], ["O", 0.8258, 0.5322, 0.0558], ["O", 0.4179, 0.2219, 0.3534], ["Nb", 0.8352, 0.337, 0.8216], ["O", 0.3732, 0.266, 0.8718], ["O", 0.5327, 0.2772, 0.7407], ["O", 0.5941, 0.0724, 0.6389], ["Nb", 0.1927, 0.4545, 0.2161], ["Nb", 0.341, 0.2578, 0.718], ["B", 0.5324, 0.2258, 0.3823], ["N", 0.7766, 0.0729, 0.1193], ["O", 0.8396, 0.9614, 0.4213], ["O", 0.2095, 0.7322, 0.0639], ["O", 0.6278, 0.9109, 0.8882], ["O", 0.4898, 0.5261, 0.1983], ["Nb", 0.439, 0.5684, 0.0286]]}, "run_times": ["r²SCAN and HSE06 on the channel's crystal in our DFT code (4 atoms): 11 s on 16 vCPUs (Intel Xeon).", "melt, quench and vibrations of the glass with PET-MAD, 6 runs (102 atoms): 1,749 to 2,222 s each on 4 vCPUs (AMD EPYC).", "r²SCAN relaxation of the glass in our DFT code, 6 runs (102 atoms): 201 to 1,009 s each on 16 vCPUs (Intel Xeon).", "levels of the glass in our DFT code, once with HSE06 and twice with dielectric-dependent PBE0, 6 runs (102 atoms): 433 to 757 s each on 16 vCPUs (Intel Xeon).", "melt and quench of the insulator on the channel with PET-MAD, 10 runs (285 atoms): 523 to 1,616 s each on 16 vCPUs (AMD EPYC, Intel Xeon).", "r²SCAN relaxation of the stack in our DFT code, 10 runs (375 atoms): 685 to 2,504 s each on 16 vCPUs (Intel Xeon)."]}